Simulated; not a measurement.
{"formula": "As2TeSe2", "space_group": "C2/m", "property": "refractive index and optical absorption", "method": {"name": "r²SCAN+rVV10 by independent particles, moved to HSE06's gap, without excitons, local fields, phonons or spin–orbit coupling", "program": "dft", "known_error": "In our tests on 54 crystals with direct gaps over 1.2 eV, it missed the refractive index measured below the gap by 3% on average, while Abbe numbers were about a quarter too high, and absorption near the edge was often only half the measured."}, "notes": ["Local fields would lower the index and the absorption most for light polarised perpendicular to its chains. If p, d or f levels of Te form a band edge, spin–orbit coupling mixes them, which can shrink the spread between polarisations.", "The onsets share the error of HSE06's gap. In our tests on 150 semiconductors to which it gave 1 to 4 eV, HSE06 missed the measured gap by 0.3 eV on average, and was up to about 1 eV too narrow in ionic ones.", "Coordinates of k are in the reciprocal axes of the conventional cell.", "The remaining notes are on the crystal's structure and ground state.", "Without spin–orbit coupling, a narrow gap in r²SCAN+rVV10 of a compound of Sb, Te, Hg or Tl can be too wide as well as too narrow."], "caution": "Some of these results are doubtful; see the notes after them.", "values": {"refractive_index_at_long_wavelengths": 4.24, "electronic_permittivity": 18.0, "refractive_index_at_589_nm": 5.37, "refractive_index_at_589_nm_by_polarisation": {"at 37° from a": 4.5, "at 42° from c": 5.5, "along b": 6.02}, "birefringence_at_long_wavelengths": 0.54, "birefringence_at_589_nm": 1.515, "abbe_number": null, "onset_of_direct_absorption_at_1_per_μm_eV": 1.16, "onset_above_band_gap_eV": 0.16, "onset_of_direct_absorption_at_10_per_μm_eV": 1.63, "direct_absorption_at_589_nm_per_μm": 45, "efficiency_of_an_ideal_solar_cell_0.5_μm_thick_by_direct_absorption_percent": 26.7}, "structure": {"cell": {"a": 14.327, "b": 3.842, "c": 9.507, "beta": 94.86}, "sites": [["As", "4i", 0.1178, 0, 0.4333], ["As", "4i", 0.2952, 0, 0.8632], ["Te", "4i", 0.4738, 0, 0.7213], ["Se", "4i", 0.1373, 0, 0.9653], ["Se", "4i", 0.2662, 0, 0.3298]], "relaxed_in": "r²SCAN+rVV10", "starting_structure": "a calculated one, made by putting other elements into a structure from the Materials Project or the Crystallography Open Database and relaxing it with the learned potential PET-OMat"}, "ground_state": {"method": "r²SCAN+rVV10", "program": "dft", "energy_above_hull_meV_per_atom": 2, "magnetic_order": "none"}, "notes_on_the_results": {"notes": ["Every transition is moved up by 0.29 eV, which makes the least direct gap 1.13 eV, as in HSE06. The band gap in HSE06 is 1.00 eV, and without phonons nothing is absorbed between the two.", "The transition across r²SCAN+rVV10's least direct gap, at a point near k = (0.09, 0, −0.34), is allowed: its Kane energy 2|p|²/m is 1.94 eV, as a mean over polarisations.", "Some polarisation reaches 1 per μm at 1.13 eV, and at 1.41 eV all of them do, a spread of 0.28 eV. The first polarisation lies nearly perpendicular to the ab plane and the last perpendicular to the bc plane, 78° apart.", "Up to 8 eV, the mean ε₂, smoothed, has a peak of 30 at 2.9 eV.", "Light of 589 nm lies above the direct gap, so the index there is the real part of a complex one, which we haven't tested and which can change fast with the wavelength. The mean index doesn't rise from 656 nm to 486, where it is 5.63 and 4.82, so it has no Abbe number.", "Sunlight (AM1.5G) offers 48.4 mA/cm² above the band gap of 1.00 eV, of which a film 500 nm thick on a mirror, with no reflection at its front, absorbs 41.1 by direct transitions. With only the radiative loss of a perfect absorber with that gap, a film's efficiency would be 26.7%.", "Spin–orbit coupling, which is left out, narrows the least direct gap by 0.06 eV, and may move the onsets by as much."]}, "run_times": {"this_property": ["HSE06 single point with band energies (10 atoms, 60 k-points, bands at 8 k-points): 40 s on 16 vCPUs (AMD EPYC).", "r²SCAN+rVV10 single point with independent-particle optics, 2 runs (10 atoms, 120 k-points): 31 s (1 k-point for the optics, 16 empty bands) and 10 min (48 empty bands) on 4 vCPUs (AMD EPYC).", "Together these used 54 vCPU-minutes."]}}